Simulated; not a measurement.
{"series": "Loss of X from GaMeX2 as a radical, in the gas", "what_changes": "the ligand X", "about": "These values are gathered from the members' own records, and the series may have further members that aren't given here. A pair of members is compared in the methods that have both. The methods disagree on it if two put it in opposite orders, each by more than any stated margin, and it's otherwise too close to tell if one is within that margin. Signs are counted likewise. A percentage is null where the mean size is within the margin. Agreement between methods doesn't show that they're right.", "quantities": [{"quantity": "the reaction's enthalpy at 298 K, in kJ/mol", "methods_and_checks": ["Single points, in Gaussian bases, on PBE0-D3(BJ) structures, with shared vibrational and spin–orbit terms. CCSD(T) is in a triple-zeta basis, with MP2's correction to quadruple zeta. A member may never have been made. The check that follows covers only the members that are marked as within it. On 36 measured main-group bond enthalpies (nearly all to H, halogens or alkyls, and none of them to Ga or In), ωB97M-V is off by a mean of 10 kJ/mol (3.1%), and passes the marks that were set beforehand."], "members": [{"member": "GaH2Me (X = H)", "ωB97M-V": 336.8, "PBE0-D3(BJ)": 323.6, "r²SCAN-D4": 327.2, "ωB97M(2)": 339.0, "CCSD(T)": 341.3}, {"member": "GaMeF2 (X = F)", "ωB97M-V": 531.2, "PBE0-D3(BJ)": 519.2, "r²SCAN-D4": 527.3, "ωB97M(2)": 535.2, "CCSD(T)": 539.4}, {"member": "GaMeCl2 (X = Cl)", "ωB97M-V": 425.6, "PBE0-D3(BJ)": 420.9, "r²SCAN-D4": 421.8, "ωB97M(2)": 428.3, "CCSD(T)": 426.3}, {"member": "GaMe(NH2)2 (X = NH2, amido)", "note": "In PBE0-D3(BJ), GaMe(NH2)2 keeps 1 stray imaginary mode, of up to 85i cm⁻¹, which pushing the atoms that way didn't remove.", "ωB97M-V": 379.6, "PBE0-D3(BJ)": 367.2, "r²SCAN-D4": 357.5, "ωB97M(2)": 384.9, "CCSD(T)": 383.6}, {"member": "GaMe(NMe2)2 (X = NMe2, dimethylamido)", "ωB97M-V": 311.8, "PBE0-D3(BJ)": 297.1, "r²SCAN-D4": 284.0, "ωB97M(2)": 319.7, "CCSD(T)": 322.5}, {"member": "GaMe(OH)2 (X = OH, hydroxo)", "ωB97M-V": 434.6, "PBE0-D3(BJ)": 422.9, "r²SCAN-D4": 422.3, "ωB97M(2)": 443.2, "CCSD(T)": 445.3}, {"member": "GaMe(OMe)2 (X = OMe, methoxo)", "ωB97M-V": 370.3, "PBE0-D3(BJ)": 354.0, "r²SCAN-D4": 349.7, "ωB97M(2)": 381.7, "CCSD(T)": 388.8}], "agreement": {"margin": 4.0, "all methods": {"on_each_member's_sign": {"agree": 7, "disagree": 0}, "on_each_pair's_order": {"agree": 19, "disagree": 1, "too_close_to_tell": 1}}, "PBE0-D3(BJ) against ωB97M-V": {"on_each_member's_sign": {"agree": 7, "disagree": 0}, "on_each_pair's_order": {"agree": 20, "disagree": 0, "too_close_to_tell": 1}, "mean_difference": -12.1, "mean_absolute_difference_as_percent_of_the_mean_size": 3.0, "mean_absolute_difference_in_changes_between_members_as_percent_of_their_mean_size": 4.6}, "r²SCAN-D4 against ωB97M-V": {"on_each_member's_sign": {"agree": 7, "disagree": 0}, "on_each_pair's_order": {"agree": 20, "disagree": 0, "too_close_to_tell": 1}, "mean_difference": -14.3, "mean_absolute_difference_as_percent_of_the_mean_size": 3.6, "mean_absolute_difference_in_changes_between_members_as_percent_of_their_mean_size": 13.1}, "ωB97M(2) against ωB97M-V": {"on_each_member's_sign": {"agree": 7, "disagree": 0}, "on_each_pair's_order": {"agree": 20, "disagree": 0, "too_close_to_tell": 1}, "mean_difference": 6.01, "mean_absolute_difference_as_percent_of_the_mean_size": 1.5, "mean_absolute_difference_in_changes_between_members_as_percent_of_their_mean_size": 4.8}, "CCSD(T) against ωB97M-V": {"on_each_member's_sign": {"agree": 7, "disagree": 0}, "on_each_pair's_order": {"agree": 20, "disagree": 1}, "mean_difference": 8.19, "mean_absolute_difference_as_percent_of_the_mean_size": 2.1, "mean_absolute_difference_in_changes_between_members_as_percent_of_their_mean_size": 8.0}}}, {"quantity": "the length of the bond that breaks, in Å", "methods_and_checks": ["Relaxed in PBE0-D3(BJ), in the DFT code. On 33 measured gas-phase bond lengths, PBE0-D3(BJ) is off by a mean of 0.009 Å (0.5%), and passes the marks that were set beforehand."], "members": [{"member": "GaH2Me (X = H)", "PBE0-D3(BJ)": 1.56}, {"member": "GaMeF2 (X = F)", "PBE0-D3(BJ)": 1.74}, {"member": "GaMeCl2 (X = Cl)", "PBE0-D3(BJ)": 2.13}, {"member": "GaMe(NH2)2 (X = NH2, amido)", "PBE0-D3(BJ)": 1.812}, {"member": "GaMe(NMe2)2 (X = NMe2, dimethylamido)", "PBE0-D3(BJ)": 1.822}, {"member": "GaMe(OH)2 (X = OH, hydroxo)", "PBE0-D3(BJ)": 1.785}, {"member": "GaMe(OMe)2 (X = OMe, methoxo)", "PBE0-D3(BJ)": 1.781}]}]}